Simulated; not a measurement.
{"formula": "Mg6RhAu5", "space_group": "Cmmm", "property": "Mössbauer parameters", "of": {"nucleus": "197Au"}, "method": {"name": "r²SCAN", "program": "dft", "known_error": "Those of linear gold(I) were 11 to 38% too small, and those of square-planar gold(III) up to 1.9 mm/s off, most of all where the measured one is near zero."}, "notes": ["Spin–orbit coupling is left out, which can move the gradients at and beside Au. In our tests it moved some heavy elements' by next to nothing, and Bi's in Bi₂Se₃ by over half.", "The line was fitted to shifts from −1.47 to +2.45 mm/s, so one outside that range may be further off."], "caution": "Some of these results are doubtful; see the notes after them.", "values": {"sites": {"Au1": {"isomer_shift_mm_per_s": null, "quadrupole_splitting_mm_per_s": -1.8, "Vzz_1e21_V_per_m2": -16.9, "asymmetry": 0.06, "Vzz_axis": "along c"}, "Au2": {"isomer_shift_mm_per_s": null, "quadrupole_splitting_mm_per_s": 0.65, "Vzz_1e21_V_per_m2": 5.99, "asymmetry": 0.42, "Vzz_axis": "along c"}, "Au3": {"isomer_shift_mm_per_s": null, "quadrupole_splitting_mm_per_s": 0.1, "Vzz_1e21_V_per_m2": 0.95, "asymmetry": 0.39, "Vzz_axis": "along c"}}}, "structure": {"cell": {"a": 4.6, "b": 13.842, "c": 6.394}, "sites": [["Mg", "4k", 0, 0, 0.2451], ["Mg", "8n", 0, 0.3375, 0.2437], ["Rh", "2b", 0.5, 0, 0], ["Au", "2c", 0.5, 0, 0.5], ["Au", "4i", 0, 0.1635, 0], ["Au", "4j", 0, 0.1715, 0.5]], "relaxed_in": "r²SCAN", "starting_structure": "a calculated one from the Alexandria database"}, "ground_state": {"method": "r²SCAN", "program": "dft", "energy_above_hull_meV_per_atom": 13, "magnetic_order": "none"}, "notes_on_the_results": {"notes": ["The parameters are for atoms at rest. Velocities are for the γ ray of 77.3 keV. The splitting has the sign of eQVzz, for the ground level's tabulated quadrupole moment Q of +547 mb (Stone, IAEA, INDC(NDS)-0833, 2021). A site's number counts its element's sites in the structure's order.", "At Au1 the isomer shift comes out as +4.08 mm/s.", "At Au2 the isomer shift comes out as +4.26 mm/s.", "At Au2, a coarser mesh of k-points changes the quadrupole splitting by 0.04 mm/s.", "At Au3 the isomer shift comes out as +4.43 mm/s.", "At Au3, a coarser mesh of k-points changes the quadrupole splitting by 0.02 mm/s.", "By Löwdin's projections in the DFT code, Au1's d orbitals hold 9.82 electrons, and dxy + dx²−y² − (dxz + dyz)/2 − dz² is +0.02, with z along the axis of Vzz; Au2's d orbitals hold 9.83 electrons, and dxy + dx²−y² − (dxz + dyz)/2 − dz² is 0.00, with z along the axis of Vzz; Au3's d orbitals hold 9.83 electrons, and dxy + dx²−y² − (dxz + dyz)/2 − dz² is 0.00, with z along the axis of Vzz. These counts move charge from anions to cations, so they compare only between sites with like neighbours, and to about 0.03 electron. A positive imbalance makes Vzz more positive, but uneven p orbitals, which aren't counted, often outweigh it.", "The isomer shift is against a source in Pt, from the density at the nucleus by a straight line that is fitted to the measured shifts of 12 sites. It misses those by nearly a fifth of their range, so the shift isn't given as a value.", "The remaining notes are on the crystal's structure and ground state.", "The crystal's relaxation began in space group P2/m with 12 atoms in the primitive cell, and ended within 0.03 Å of the higher symmetry of space group Cmmm."]}, "run_times": {"this_property": ["r²SCAN single point with electric field gradients (12 atoms, 900 k-points): 85 s on 4 vCPUs (Intel Xeon).", "r²SCAN single point with electric field gradients on a coarser k-mesh as a check (12 atoms, 440 k-points): 89 s on 4 vCPUs (Intel Xeon).", "r²SCAN single point (12 atoms, 440 k-points): 24 s on 16 vCPUs (AMD EPYC).", "Together these used 18 vCPU-minutes."]}}